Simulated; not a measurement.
{"formula": "MnInWO6", "space_group": "P4_2nm", "property": "dielectric response", "method": {"name": "r²SCAN+U (U = 1.7 eV on Mn and 3 eV on W) finite displacements for the vibrations and the Born charges, by forces and Berry phases, and HSE06 perturbation theory for the electronic permittivity, at 0 K, in its magnetic order", "program": "dft", "known_error": "In our tests of this method on magnetic insulators in which HSE06 gave a value, most of them with a U, the electronic permittivity was typically 5% from the measured one (12 crystals, whose mean errors reached 10%), and the static one typically 7% (15, many measured at room temperature, whose mean errors reached 21%)."}, "notes": ["Perturbation theory here doesn't take r²SCAN with spin, so the electronic permittivity is HSE06's, on the same structure.", "The indices and the reflectance, at normal incidence, hold well below the gap and above the vibrations, and the polarisability is by Clausius and Mossotti's relation. A single permittivity is a mean over directions, and the single index and the reflectance follow from the mean electronic permittivity. The principal indices are listed lowest first, and the birefringence is their spread.", "Tensors have x along a and y in the plane of a and b, and a Born tensor is that of the atom at its site's listed position, with a row for each direction of the field. An element's sites are numbered in the structure's order.", "The listed frequencies are harmonic, at Γ and transverse, with each degenerate set given once, and a negative one is imaginary. Stability away from Γ wasn't calculated.", "The values leave out spin–orbit coupling.", "The remaining notes are on the crystal's structure and ground state.", "In our tests on oxides, the gap in r²SCAN with a U missed measured ones by 0.5 eV on average, and was about as often too wide as too narrow.", "r²SCAN+U can choose the wrong magnetic order, or give one to a crystal that really has none."], "caution": "Some of these results are doubtful; see the notes after them.", "structure": {"cell": {"a": 4.771, "c": 9.17}, "sites": [["Mn", "2a", 0, 0, 0], ["In", "2a", 0, 0, 0.3316], ["W", "2a", 0, 0, 0.6652], ["O", "4c", 0.1807, 0.1807, 0.8342], ["O", "4c", 0.1936, 0.1936, 0.5222], ["O", "4c", 0.209, 0.209, 0.1587]], "relaxed_in": "r²SCAN+U (U = 1.7 eV on Mn and 3 eV on W)", "starting_structure": "a calculated one from the Alexandria database"}, "values": {"static_permittivity": null, "electronic_permittivity": 5.27, "ionic_permittivity": null, "refractive_index": 2.3, "principal_refractive_indices": [2.225, 2.225, 2.431], "birefringence": 0.207, "reflectance_below_the_gap": 0.155, "electronic_polarisability_Å3_per_formula_unit": 14.6, "static_permittivity_tensor": null, "electronic_permittivity_tensor": [[4.95, 0, 0], [0, 4.95, 0], [0, 0, 5.91]], "born_charges_e": [{"site": "Mn", "mean": 3.54, "tensor": [[3.34, -0.13, 0], [-0.13, 3.34, 0], [0, 0, 3.95]]}, {"site": "In", "mean": 3.72, "tensor": [[3.42, -0.57, 0], [-0.57, 3.42, 0], [0, 0, 4.32]]}, {"site": "W", "mean": 8.44, "tensor": [[8.31, -1.47, 0], [-1.47, 8.31, 0], [0, 0, 8.71]]}, {"site": "O1", "mean": -2.43, "tensor": [[-1.94, -0.63, -0.72], [-0.63, -1.94, -0.72], [-0.43, -0.43, -3.4]]}, {"site": "O2", "mean": -2.57, "tensor": [[-2.28, -0.86, 0.93], [-0.86, -2.28, 0.93], [0.85, 0.85, -3.16]]}, {"site": "O3", "mean": -2.85, "tensor": [[-3.31, -2.1, -0.47], [-2.1, -3.31, -0.47], [-0.38, -0.38, -1.93]]}], "infrared_active_frequencies_cm-1": [-225, 64, 131, 172, 242, 244, 252, 280, 298, 318, 331, 375, 376, 450, 480, 524, 537, 553, 614, 656, 679, 832], "permittivity_that_each_adds": null, "other_optical_frequencies_cm-1": [119, 128, 171, 213, 228, 289, 305, 398, 413, 450, 495, 596, 611, 730, 846], "highest_polar_longitudinal_frequency_cm-1": 849}, "ground_state": {"method": "r²SCAN+U", "program": "dft", "energy_above_hull_meV_per_atom": 59, "magnetic_order": "ferromagnetic"}, "notes_on_the_results": {"notes": ["The static permittivity is too unsure to count as a result. A vibration at Γ is imaginary, at 225i cm⁻¹, so in r²SCAN+U the crystal would distort, unless zero-point motion or heat holds it. The ions' response holds only at a minimum. Moving the atoms along the vibration at 225i cm⁻¹ would lower the space group to Cm or Pc, or further, depending on how its components are combined. From the electrons and the real vibrations alone, the static permittivity would be 15.2 in the plane of a and b and 19.3 along c, with a mean of 16.5. That leaves out a polar vibration that came out imaginary or at zero, so a real crystal's value may be far higher for a field along that vibration's dipole.", "The lowest optical vibration's kinetic energy is 87% O, and the highest one's 98% O.", "By site, the lowest vibration's kinetic energy is 43% O3, 34% O1 and 10% O2.", "Where the gap without exact exchange is narrow or closed, as it is here, HSE06's electronic permittivity can be far off.", "For comparison, the crystal was relaxed again and calculated wholly in PBEsol, with a U of 3.9 eV on Mn and 6.2 eV on W. Its volume there is 0.2% larger. Its gap on the k-mesh is then 0.83 eV. That gives a mean electronic permittivity of 6.99 and no firm static one, with the lowest vibration at 182i cm⁻¹. That relaxation, and any run in PBEsol with phonons or Berry phases, count in this record's times, but not in its values."]}, "run_times": {"this_property": ["r²SCAN+U finite-difference Γ-point phonons with their ground state (18 atoms, 100 k-points, spin-polarised): 7.8 min on 16 vCPUs (Intel Xeon).", "r²SCAN+U single point with Berry-phase polarisation, 22 runs (18 atoms, 256 k-points, spin-polarised): 22 s to 1.9 min each on 16 vCPUs (Intel Xeon), summing to 25 min.", "HSE06 single point (18 atoms, 75 k-points, spin-polarised): 7.9 min on 16 vCPUs (Intel Xeon).", "HSE06 DFPT permittivity and Born charges with their ground state (18 atoms, 75 k-points, further k-points of its own for the field's response, spin-polarised): 14 min on 32 vCPUs (Intel Xeon).", "PBEsol+U single point, 6 runs (18 atoms, spin-polarised): from 14 s (32 k-points, light settings) to 60 s (256 k-points) on 4 vCPUs (Intel Xeon), summing to 2.7 min.", "PBEsol+U search for the lowest filling of the orbitals, 2 runs (18 atoms, 18 k-points, spin-polarised, light settings): 13 to 15 s each on 4 vCPUs (Intel Xeon).", "PBEsol+U relaxation (18 atoms, 100 k-points, spin-polarised, 6 steps): 20 s on 16 vCPUs (Intel Xeon).", "PBEsol+U single point with band energies (18 atoms, 192 k-points, bands at 66 k-points, spin-polarised): 29 s on 16 vCPUs (Intel Xeon).", "PBEsol+U single point with band energies, 2 runs (18 atoms, 192 k-points, spin-polarised): 44 s (bands at 12 k-points) and 49 s (bands at 7 k-points) on 4 vCPUs (Intel Xeon).", "PBEsol+U DFPT Γ-point phonons, permittivity and Born charges with their ground state (18 atoms, 100 k-points, further k-points of its own for the field's response, spin-polarised): 1.7 min on 16 vCPUs (AMD EPYC).", "Together these used 19 vCPU-hours."]}}